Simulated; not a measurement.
{"formula": "LaYS3", "space_group": "P2_1/m", "property": "infrared spectrum", "method": {"name": "r²SCAN, from the harmonic vibrations at Γ and the Born charges", "program": "dft", "known_error": "In our tests of r²SCAN on 200 measured infrared and Raman lines of 41 crystals, half of the frequencies were within 1.6% and nine in ten within 7%, soft ones worst, but no intensity was compared with a measurement."}, "notes": ["By symmetry, the optical modes are 40Ag + 20Bg, seen in Raman spectra alone; and 19Au + 38Bu, seen in infrared spectra alone.", "Only a few kinds of bond are examined in naming a mode's motion, so it may also stretch others.", "The lines are at their harmonic, transverse frequencies. Stability away from Γ wasn't calculated. Intensities are areas, averaged over directions and for a mole of the formula as it's written. A relative one has the largest as 100, and is null where symmetry forbids the line. Brackets give the direction of the field that is absorbed. Only the main shares of the kinetic energy are given.", "The remaining notes are on the crystal's structure and ground state.", "The gap in r²SCAN is typically 20 to 30% too narrow, by our tests."], "caution": "Some of these results are doubtful; see the notes after them.", "values": {"infrared_active_lines": 57, "strongest_line_cm-1": 205, "its_intensity_km_per_mol": 273, "total_intensity_km_per_mol": 2837, "highest_polar_longitudinal_frequency_cm-1": 349, "lines": [{"frequency_cm-1": 37, "symmetry": "Bu (⊥ b)", "relative_intensity": 2, "raman_active": false, "kinetic_energy": "La 35%, Y 33%, S 32%"}, {"frequency_cm-1": 38, "symmetry": "Ag", "relative_intensity": null, "raman_active": true, "kinetic_energy": "La 66%, S 20%"}, {"frequency_cm-1": 45, "symmetry": "Au (∥ b)", "relative_intensity": 0, "raman_active": false, "kinetic_energy": "Y 39%, La 35%, S 26%"}, {"frequency_cm-1": 46, "symmetry": "Bg", "relative_intensity": null, "raman_active": true, "kinetic_energy": "La 62%, S 25%"}, {"frequency_cm-1": 58, "symmetry": "Bu (⊥ b)", "relative_intensity": 12, "raman_active": false, "kinetic_energy": "La 37%, S 32%, Y 31%"}, {"frequency_cm-1": 60, "symmetry": "Ag", "relative_intensity": null, "raman_active": true, "kinetic_energy": "La 48%, S 33%, Y 19%"}, {"frequency_cm-1": 63, "symmetry": "Au (∥ b)", "relative_intensity": 0, "raman_active": false, "kinetic_energy": "La 63%, S 21%, Y 16%"}, {"frequency_cm-1": 65, "symmetry": "Bg", "relative_intensity": null, "raman_active": true, "kinetic_energy": "La 66%, S 17%, Y 17%"}, {"frequency_cm-1": 68, "symmetry": "Bu (⊥ b)", "relative_intensity": 0, "raman_active": false, "kinetic_energy": "La 60%, Y 22%, S 18%"}, {"frequency_cm-1": 70, "symmetry": "Au (∥ b)", "relative_intensity": 0, "raman_active": false, "kinetic_energy": "Y 59%, S 24%, La 17%"}, {"frequency_cm-1": 74, "symmetry": "Ag", "relative_intensity": null, "raman_active": true, "kinetic_energy": "La 68%, Y 19%"}, {"frequency_cm-1": 76, "symmetry": "Ag", "relative_intensity": null, "raman_active": true, "kinetic_energy": "La 65%, S 21%"}, {"frequency_cm-1": 76, "symmetry": "Bu (⊥ b)", "relative_intensity": 0, "raman_active": false, "kinetic_energy": "La 50%, Y 30%, S 20%"}, {"frequency_cm-1": 77, "symmetry": "Bg", "relative_intensity": null, "raman_active": true, "kinetic_energy": "La 80%"}, {"frequency_cm-1": 78, "symmetry": "Bu (⊥ b)", "relative_intensity": 0, "raman_active": false, "kinetic_energy": "Y 55%, S 32%"}, {"frequency_cm-1": 79, "symmetry": "Bg", "relative_intensity": null, "raman_active": true, "kinetic_energy": "Y 45%, La 42%"}, {"frequency_cm-1": 82, "symmetry": "Ag", "relative_intensity": null, "raman_active": true, "kinetic_energy": "La 56%, S 23%, Y 21%"}, {"frequency_cm-1": 82, "symmetry": "Au (∥ b)", "relative_intensity": 0, "raman_active": false, "kinetic_energy": "La 55%, Y 34%"}, {"frequency_cm-1": 83, "symmetry": "Au (∥ b)", "relative_intensity": 1, "raman_active": false, "kinetic_energy": "La 66%, Y 24%"}, {"frequency_cm-1": 85, "symmetry": "Bg", "relative_intensity": null, "raman_active": true, "kinetic_energy": "La 73%, Y 20%"}, {"frequency_cm-1": 85, "symmetry": "Ag", "relative_intensity": null, "raman_active": true, "kinetic_energy": "Y 58%, La 30%"}, {"frequency_cm-1": 89, "symmetry": "Bu (⊥ b)", "relative_intensity": 3, "raman_active": false, "kinetic_energy": "La 59%, Y 24%, S 17%"}, {"frequency_cm-1": 89, "symmetry": "Bg", "relative_intensity": null, "raman_active": true, "kinetic_energy": "Y 70%, S 15%"}, {"frequency_cm-1": 90, "symmetry": "Au (∥ b)", "relative_intensity": 0, "raman_active": false, "kinetic_energy": "La 49%, Y 43%"}, {"frequency_cm-1": 96, "symmetry": "Ag", "relative_intensity": null, "raman_active": true, "kinetic_energy": "La 65%, Y 25%"}, {"frequency_cm-1": 96, "symmetry": "Bg", "relative_intensity": null, "raman_active": true, "kinetic_energy": "Y 73%"}, {"frequency_cm-1": 97, "symmetry": "Bu (⊥ b)", "relative_intensity": 2, "raman_active": false, "kinetic_energy": "La 79%"}, {"frequency_cm-1": 99, "symmetry": "Au (∥ b)", "relative_intensity": 0, "raman_active": false, "kinetic_energy": "Y 65%, La 25%"}, {"frequency_cm-1": 101, "symmetry": "Ag", "relative_intensity": null, "raman_active": true, "kinetic_energy": "La 56%, Y 33%"}, {"frequency_cm-1": 103, "symmetry": "Bg", "relative_intensity": null, "raman_active": true, "kinetic_energy": "Y 80%"}, {"frequency_cm-1": 112, "symmetry": "Bu (⊥ b)", "relative_intensity": 12, "raman_active": false, "kinetic_energy": "La 57%, Y 27%, S 16%"}, {"frequency_cm-1": 120, "symmetry": "Ag", "relative_intensity": null, "raman_active": true, "kinetic_energy": "S 40%, La 31%, Y 29%"}, {"frequency_cm-1": 125, "symmetry": "Ag", "relative_intensity": null, "raman_active": true, "kinetic_energy": "Y 55%, La 26%, S 20%"}, {"frequency_cm-1": 126, "symmetry": "Ag", "relative_intensity": null, "raman_active": true, "kinetic_energy": "Y 46%, S 30%, La 25%"}, {"frequency_cm-1": 130, "symmetry": "Bu (⊥ b)", "relative_intensity": 3, "raman_active": false, "kinetic_energy": "S 63%, Y 30%"}, {"frequency_cm-1": 132, "symmetry": "Bu (⊥ b)", "relative_intensity": 16, "raman_active": false, "kinetic_energy": "La 43%, S 32%, Y 24%"}, {"frequency_cm-1": 140, "symmetry": "Bu (⊥ b)", "relative_intensity": 2, "raman_active": false, "kinetic_energy": "Y 46%, La 28%, S 26%"}, {"frequency_cm-1": 141, "symmetry": "Ag", "relative_intensity": null, "raman_active": true, "kinetic_energy": "Y 59%, S 26%"}, {"frequency_cm-1": 144, "symmetry": "Bu (⊥ b)", "relative_intensity": 8, "raman_active": false, "kinetic_energy": "Y 40%, S 34%, La 26%"}, {"frequency_cm-1": 144, "symmetry": "Ag", "relative_intensity": null, "raman_active": true, "kinetic_energy": "La 42%, Y 34%, S 24%"}, {"frequency_cm-1": 145, "symmetry": "Au (∥ b)", "relative_intensity": 18, "raman_active": false, "kinetic_energy": "S 97%"}, {"frequency_cm-1": 151, "symmetry": "Bg", "relative_intensity": null, "raman_active": true, "kinetic_energy": "S 89%"}, {"frequency_cm-1": 151, "symmetry": "Bu (⊥ b)", "relative_intensity": 11, "raman_active": false, "kinetic_energy": "La 52%, S 27%, Y 22%"}, {"frequency_cm-1": 152, "symmetry": "Ag", "relative_intensity": null, "raman_active": true, "kinetic_energy": "S 42%, La 30%, Y 28%"}, {"frequency_cm-1": 155, "symmetry": "Bu (⊥ b)", "relative_intensity": 6, "raman_active": false, "kinetic_energy": "S 41%, Y 34%, La 24%"}, {"frequency_cm-1": 157, "symmetry": "Bu (⊥ b)", "relative_intensity": 0, "raman_active": false, "kinetic_energy": "S 78%"}, {"frequency_cm-1": 157, "symmetry": "Ag", "relative_intensity": null, "raman_active": true, "kinetic_energy": "S 55%, Y 28%, La 17%"}, {"frequency_cm-1": 161, "symmetry": "Ag", "relative_intensity": null, "raman_active": true, "kinetic_energy": "La 48%, Y 29%, S 23%"}, {"frequency_cm-1": 162, "symmetry": "Bu (⊥ b)", "relative_intensity": 21, "raman_active": false, "kinetic_energy": "La 34%, S 33%, Y 33%"}, {"frequency_cm-1": 169, "symmetry": "Au (∥ b)", "relative_intensity": 37, "raman_active": false, "kinetic_energy": "S 85%"}, {"frequency_cm-1": 169, "symmetry": "Bg", "relative_intensity": null, "raman_active": true, "kinetic_energy": "S 87%"}, {"frequency_cm-1": 171, "symmetry": "Ag", "relative_intensity": null, "raman_active": true, "kinetic_energy": "S 39%, Y 31%, La 30%"}, {"frequency_cm-1": 174, "symmetry": "Au (∥ b)", "relative_intensity": 19, "raman_active": false, "kinetic_energy": "S 86%", "motion": "stretches Y–S"}, {"frequency_cm-1": 176, "symmetry": "Ag", "relative_intensity": null, "raman_active": true, "kinetic_energy": "S 70%, Y 18%"}, {"frequency_cm-1": 177, "symmetry": "Bu (⊥ b)", "relative_intensity": 13, "raman_active": false, "kinetic_energy": "S 53%, La 28%, Y 19%"}, {"frequency_cm-1": 179, "symmetry": "Bg", "relative_intensity": null, "raman_active": true, "kinetic_energy": "S 88%"}, {"frequency_cm-1": 179, "symmetry": "Au (∥ b)", "relative_intensity": 33, "raman_active": false, "kinetic_energy": "S 89%"}, {"frequency_cm-1": 180, "symmetry": "Bu (⊥ b)", "relative_intensity": 45, "raman_active": false, "kinetic_energy": "S 70%, Y 22%", "motion": "stretches Y–S"}, {"frequency_cm-1": 181, "symmetry": "Ag", "relative_intensity": null, "raman_active": true, "kinetic_energy": "Y 49%, S 47%", "motion": "stretches Y–S"}, {"frequency_cm-1": 187, "symmetry": "Bu (⊥ b)", "relative_intensity": 81, "raman_active": false, "kinetic_energy": "S 77%, Y 15%", "motion": "stretches Y–S"}, {"frequency_cm-1": 189, "symmetry": "Ag", "relative_intensity": null, "raman_active": true, "kinetic_energy": "S 84%"}, {"frequency_cm-1": 190, "symmetry": "Bu (⊥ b)", "relative_intensity": 39, "raman_active": false, "kinetic_energy": "S 68%, Y 22%"}, {"frequency_cm-1": 192, "symmetry": "Bu (⊥ b)", "relative_intensity": 87, "raman_active": false, "kinetic_energy": "S 80%"}, {"frequency_cm-1": 193, "symmetry": "Ag", "relative_intensity": null, "raman_active": true, "kinetic_energy": "S 74%, Y 16%"}, {"frequency_cm-1": 195, "symmetry": "Bg", "relative_intensity": null, "raman_active": true, "kinetic_energy": "S 92%", "motion": "stretches Y–S"}, {"frequency_cm-1": 195, "symmetry": "Au (∥ b)", "relative_intensity": 74, "raman_active": false, "kinetic_energy": "S 83%", "motion": "stretches Y–S"}, {"frequency_cm-1": 198, "symmetry": "Bu (⊥ b)", "relative_intensity": 91, "raman_active": false, "kinetic_energy": "S 80%"}, {"frequency_cm-1": 205, "symmetry": "Ag", "relative_intensity": null, "raman_active": true, "kinetic_energy": "S 74%, Y 20%"}, {"frequency_cm-1": 205, "symmetry": "Au (∥ b)", "relative_intensity": 100, "raman_active": false, "kinetic_energy": "S 85%"}, {"frequency_cm-1": 207, "symmetry": "Bg", "relative_intensity": null, "raman_active": true, "kinetic_energy": "S 90%"}, {"frequency_cm-1": 210, "symmetry": "Bg", "relative_intensity": null, "raman_active": true, "kinetic_energy": "S 96%", "motion": "stretches Y–S"}, {"frequency_cm-1": 212, "symmetry": "Ag", "relative_intensity": null, "raman_active": true, "kinetic_energy": "S 88%"}, {"frequency_cm-1": 212, "symmetry": "Bg", "relative_intensity": null, "raman_active": true, "kinetic_energy": "S 95%"}, {"frequency_cm-1": 213, "symmetry": "Au (∥ b)", "relative_intensity": 4, "raman_active": false, "kinetic_energy": "S 96%"}, {"frequency_cm-1": 214, "symmetry": "Ag", "relative_intensity": null, "raman_active": true, "kinetic_energy": "S 89%", "motion": "stretches Y–S"}, {"frequency_cm-1": 218, "symmetry": "Au (∥ b)", "relative_intensity": 19, "raman_active": false, "kinetic_energy": "S 84%, Y 16%", "motion": "stretches Y–S"}, {"frequency_cm-1": 218, "symmetry": "Bu (⊥ b)", "relative_intensity": 22, "raman_active": false, "kinetic_energy": "S 76%, Y 22%", "motion": "stretches Y–S"}, {"frequency_cm-1": 223, "symmetry": "Bu (⊥ b)", "relative_intensity": 8, "raman_active": false, "kinetic_energy": "S 94%", "motion": "stretches Y–S"}, {"frequency_cm-1": 225, "symmetry": "Bg", "relative_intensity": null, "raman_active": true, "kinetic_energy": "S 94%", "motion": "stretches Y–S"}, {"frequency_cm-1": 225, "symmetry": "Ag", "relative_intensity": null, "raman_active": true, "kinetic_energy": "S 91%", "motion": "stretches Y–S"}, {"frequency_cm-1": 225, "symmetry": "Au (∥ b)", "relative_intensity": 23, "raman_active": false, "kinetic_energy": "S 93%", "motion": "stretches Y–S"}, {"frequency_cm-1": 228, "symmetry": "Ag", "relative_intensity": null, "raman_active": true, "kinetic_energy": "S 89%", "motion": "stretches Y–S"}, {"frequency_cm-1": 229, "symmetry": "Bu (⊥ b)", "relative_intensity": 60, "raman_active": false, "kinetic_energy": "S 74%, Y 23%", "motion": "stretches Y–S"}, {"frequency_cm-1": 233, "symmetry": "Ag", "relative_intensity": null, "raman_active": true, "kinetic_energy": "S 92%", "motion": "stretches Y–S"}, {"frequency_cm-1": 233, "symmetry": "Bg", "relative_intensity": null, "raman_active": true, "kinetic_energy": "S 90%", "motion": "stretches Y–S"}, {"frequency_cm-1": 236, "symmetry": "Ag", "relative_intensity": null, "raman_active": true, "kinetic_energy": "S 90%", "motion": "stretches Y–S"}, {"frequency_cm-1": 238, "symmetry": "Au (∥ b)", "relative_intensity": 13, "raman_active": false, "kinetic_energy": "S 88%", "motion": "stretches Y–S"}, {"frequency_cm-1": 239, "symmetry": "Bu (⊥ b)", "relative_intensity": 7, "raman_active": false, "kinetic_energy": "S 87%", "motion": "stretches Y–S"}, {"frequency_cm-1": 242, "symmetry": "Bu (⊥ b)", "relative_intensity": 4, "raman_active": false, "kinetic_energy": "S 94%", "motion": "stretches Y–S"}, {"frequency_cm-1": 250, "symmetry": "Ag", "relative_intensity": null, "raman_active": true, "kinetic_energy": "S 88%", "motion": "stretches Y–S"}, {"frequency_cm-1": 250, "symmetry": "Bg", "relative_intensity": null, "raman_active": true, "kinetic_energy": "S 88%", "motion": "stretches Y–S"}, {"frequency_cm-1": 250, "symmetry": "Au (∥ b)", "relative_intensity": 10, "raman_active": false, "kinetic_energy": "S 87%", "motion": "stretches Y–S"}, {"frequency_cm-1": 253, "symmetry": "Ag", "relative_intensity": null, "raman_active": true, "kinetic_energy": "S 96%"}, {"frequency_cm-1": 255, "symmetry": "Bg", "relative_intensity": null, "raman_active": true, "kinetic_energy": "S 94%", "motion": "stretches Y–S"}, {"frequency_cm-1": 256, "symmetry": "Ag", "relative_intensity": null, "raman_active": true, "kinetic_energy": "S 89%", "motion": "stretches Y–S"}, {"frequency_cm-1": 256, "symmetry": "Bu (⊥ b)", "relative_intensity": 35, "raman_active": false, "kinetic_energy": "S 84%, Y 15%", "motion": "stretches Y–S"}, {"frequency_cm-1": 269, "symmetry": "Au (∥ b)", "relative_intensity": 14, "raman_active": false, "kinetic_energy": "S 87%", "motion": "stretches Y–S"}, {"frequency_cm-1": 269, "symmetry": "Bg", "relative_intensity": null, "raman_active": true, "kinetic_energy": "S 86%", "motion": "stretches Y–S"}, {"frequency_cm-1": 272, "symmetry": "Bu (⊥ b)", "relative_intensity": 3, "raman_active": false, "kinetic_energy": "S 95%", "motion": "stretches Y–S"}, {"frequency_cm-1": 272, "symmetry": "Ag", "relative_intensity": null, "raman_active": true, "kinetic_energy": "S 83%", "motion": "stretches Y–S"}, {"frequency_cm-1": 276, "symmetry": "Bu (⊥ b)", "relative_intensity": 22, "raman_active": false, "kinetic_energy": "S 86%", "motion": "stretches Y–S"}, {"frequency_cm-1": 276, "symmetry": "Ag", "relative_intensity": null, "raman_active": true, "kinetic_energy": "S 89%", "motion": "stretches Y–S"}, {"frequency_cm-1": 288, "symmetry": "Bu (⊥ b)", "relative_intensity": 20, "raman_active": false, "kinetic_energy": "S 90%", "motion": "stretches Y–S"}, {"frequency_cm-1": 289, "symmetry": "Ag", "relative_intensity": null, "raman_active": true, "kinetic_energy": "S 91%", "motion": "stretches Y–S"}, {"frequency_cm-1": 292, "symmetry": "Bu (⊥ b)", "relative_intensity": 2, "raman_active": false, "kinetic_energy": "S 87%", "motion": "stretches Y–S"}, {"frequency_cm-1": 297, "symmetry": "Ag", "relative_intensity": null, "raman_active": true, "kinetic_energy": "S 94%", "motion": "stretches Y–S"}, {"frequency_cm-1": 299, "symmetry": "Bu (⊥ b)", "relative_intensity": 2, "raman_active": false, "kinetic_energy": "S 93%"}, {"frequency_cm-1": 300, "symmetry": "Ag", "relative_intensity": null, "raman_active": true, "kinetic_energy": "S 94%", "motion": "stretches Y–S"}, {"frequency_cm-1": 302, "symmetry": "Bu (⊥ b)", "relative_intensity": 4, "raman_active": false, "kinetic_energy": "S 91%", "motion": "stretches Y–S"}, {"frequency_cm-1": 308, "symmetry": "Ag", "relative_intensity": null, "raman_active": true, "kinetic_energy": "S 85%", "motion": "stretches Y–S"}, {"frequency_cm-1": 313, "symmetry": "Bu (⊥ b)", "relative_intensity": 11, "raman_active": false, "kinetic_energy": "S 89%", "motion": "stretches Y–S"}, {"frequency_cm-1": 316, "symmetry": "Ag", "relative_intensity": null, "raman_active": true, "kinetic_energy": "S 88%", "motion": "stretches Y–S"}, {"frequency_cm-1": 323, "symmetry": "Bu (⊥ b)", "relative_intensity": 8, "raman_active": false, "kinetic_energy": "S 82%, Y 16%", "motion": "stretches Y–S"}, {"frequency_cm-1": 331, "symmetry": "Bu (⊥ b)", "relative_intensity": 2, "raman_active": false, "kinetic_energy": "S 92%", "motion": "stretches Y–S"}, {"frequency_cm-1": 336, "symmetry": "Bu (⊥ b)", "relative_intensity": 7, "raman_active": false, "kinetic_energy": "S 84%", "motion": "stretches Y–S"}, {"frequency_cm-1": 337, "symmetry": "Ag", "relative_intensity": null, "raman_active": true, "kinetic_energy": "S 90%", "motion": "stretches Y–S"}, {"frequency_cm-1": 346, "symmetry": "Ag", "relative_intensity": null, "raman_active": true, "kinetic_energy": "S 84%", "motion": "stretches Y–S"}]}, "structure": {"cell": {"a": 11.136, "b": 4.028, "c": 21.773, "beta": 101.27}, "sites": [["La", "2e", 0.0912, 0.25, 0.364], ["La", "2e", 0.1998, 0.25, 0.0369], ["La", "2e", 0.309, 0.25, 0.2332], ["La", "2e", 0.698, 0.25, 0.2668], ["Y", "2e", 0.03, 0.25, 0.8502], ["Y", "2e", 0.1799, 0.25, 0.5462], ["Y", "2e", 0.4469, 0.25, 0.9165], ["Y", "2e", 0.523, 0.25, 0.5876], ["S", "2e", 0.0372, 0.25, 0.2297], ["S", "2e", 0.1249, 0.25, 0.663], ["S", "2e", 0.255, 0.25, 0.8233], ["S", "2e", 0.3636, 0.25, 0.4644], ["S", "2e", 0.453, 0.25, 0.134], ["S", "2e", 0.4935, 0.25, 0.7202], ["S", "2e", 0.6438, 0.25, 0.0137], ["S", "2e", 0.6575, 0.25, 0.4016], ["S", "2e", 0.7484, 0.25, 0.6732], ["S", "2e", 0.795, 0.25, 0.8649], ["S", "2e", 0.914, 0.25, 0.5363], ["S", "2e", 0.9423, 0.25, 0.0565]], "relaxed_in": "r²SCAN", "starting_structure": "a calculated one from the Materials Project"}, "ground_state": {"method": "r²SCAN", "program": "dft", "energy_above_hull_meV_per_atom": 0, "magnetic_order": "none"}, "notes_on_the_results": {"notes": ["The second strongest line, at 198 cm⁻¹, is 91% as strong as the strongest, so a small error could make them change places.", "The Born charges, as means over directions and each element's atoms, are 4.17 for La, 3.82 for Y and −2.66 for S. A line's dipole needn't follow from the mean Born charges, since their principal values run from −3.30 to −1.99 for S."]}, "run_times": {"this_property": ["r²SCAN DFPT Γ-point phonons, permittivity and Born charges with their ground state (40 atoms, 24 k-points, further k-points of its own for the field's response): 13 min on 16 vCPUs (Intel Xeon)."]}}